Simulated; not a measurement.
{"material": "amorphous Al₅₈P₂₄Si₁₈ oxide", "family": "silicate glasses and oxynitrides", "design": {"base": "Al", "second": "Si", "second_percent": 18, "third": "P", "third_percent": 24, "fourth": null, "fourth_percent": 0, "nitrogen": 0}, "nominal_atomic_percent": {"Al": 20.49, "O": 64.66, "P": 8.48, "Si": 6.36}, "method": "One cell of this glass, which learned potentials quenched from the melt and DFT then relaxed. One cell's values scatter about the glass's. Springs kept the hot anions from pairing. So fast a quench leaves more disorder than a real glass has, and the composition may really crystallise or unmix. VASP then calculated the cells in r²SCAN+rVV10 at one k-point, without spin. A cell counts as relaxed if no force is over 0.15 eV/Å. A learned potential proposes how the ions follow a strain or a field, and directions in which it slides are pinned. That can leave one cell's modulus a fifth too high. The moduli are Voigt's averages, an upper bound. Neighbours are counted within 1.32 times the cation's usual distance to its three nearest anions, and their means are over the cations. The mean bond length averages each kind of bond's median. The formation energy is from the elements' crystals and molecules, whose runs had their own cutoff and k-meshes, with no correction. The electrons' responses are plain r²SCAN's. The spectrum is of independent electrons on a finer mesh, with the empty bands raised by HSE06's shift. Tauc's line is fitted where α is 30,000 to 200,000 per cm, and no gap is given where it ends well below the cells' lowest transitions. The index is at 633 nm, from ε∞ in a finite field, with that spectrum's dispersion.", "check_against_measurements": {"summary": "Against measurements on dense films and bulk glasses of oxides and oxynitrides, this method's mean error, and its root-mean-square error in a change, were: density 1% low and 5% (45 cases); Young's modulus 18% low and 21% (29 cases); index 1% high and 3% (34 cases); dielectric constant κ 3% low and 37% (76 cases); Tauc gap 13% low and 23% (31 cases, and 1 with no value). Over amorphous materials of all sorts, they were 1% high and 2% for 50 bond lengths, and 1% high and 13% for 53 coordination numbers. No formation energy or thermal conductivity was compared.", "properties": {"density": {"bar": "met", "least_change_taken_as_resolved": "12%"}, "Young's modulus": {"bar": "missed, with an error in a change of 21% (23% among films), against a bar of 11% and 64% for predicting no change", "least_change_taken_as_resolved": "26%"}, "refractive index": {"bar": "missed, with an error in a change of 4.1% among films, against a bar of 3.5% and 19% for predicting no change", "least_change_taken_as_resolved": "7%"}, "dielectric constant κ": {"bar": "missed, with an error in a change of 37% (45% among films), against a bar of 15% and 90% for predicting no change", "least_change_taken_as_resolved": "45%"}, "Tauc gap": {"bar": "missed, with an error in a change of 23%, against a bar of 9% and 39% for predicting no change", "least_change_taken_as_resolved": "26%"}, "mean bond length": {"bar": "missed, with an error in a change of 2.7% among films, against a bar of 2% and 22% for predicting no change", "least_change_taken_as_resolved": "4%"}, "mean coordination number": {"bar": "missed, with an error in a change of 13% (15% among films), against a bar of 10% and 69% for predicting no change", "least_change_taken_as_resolved": "17%"}}}, "atoms_in_the_cell": {"Al": 21, "O": 66, "P": 9, "Si": 6}, "density_g_per_cm3": 2.757, "youngs_modulus_gpa": 100.971, "mean_coordination": 4.25, "mean_bond_length_angstrom": 1.702, "formation_energy_ev_per_atom": -2.951, "static_dielectric_constant": 5.501, "refractive_index": 1.573, "tauc_gap_ev": 6.534, "bulk_modulus_gpa": 65.23, "shear_modulus_gpa": 40.648, "electronic_dielectric_constant": 2.443, "hse06_gap_between_levels_at_gamma_ev": 5.778, "failures": [], "structure_from_the_learned_potential": {"cubic_cell_side_angstrom": 10.755, "positions_angstrom": {"Al": [[1.604, 4.957, 1.854], [7.271, 8.589, 4.254], [3.731, 3.7, 0.424], [8.878, 0.158, 4.26], [7.106, 7.211, 10.408], [6.749, 6.584, 2.38], [3.049, 0.185, 7.577], [9.826, 9.45, 6.39], [9.987, 8.724, 0.172], [10.015, 0.712, 1.435], [3.536, 3.439, 8.044], [5.689, 10.145, 6.191], [6.93, 9.865, 10.241], [1.527, 10.152, 10.117], [3.328, 10.686, 4.193], [0.346, 9.033, 3.059], [9.499, 5.588, 1.808], [7.364, 5.82, 5.296], [9.467, 3.056, 8.844], [4.676, 2.13, 5.768], [4.307, 8.587, 8.739]], "O": [[7.472, 6.097, 9.081], [10.006, 5.739, 3.54], [8.871, 1.771, 7.809], [5.979, 8.724, 5.342], [5.67, 5.966, 5.644], [4.678, 4.645, 7.413], [10.12, 10.598, 2.976], [5.955, 5.113, 2.833], [3.757, 7.69, 1.834], [1.205, 2.255, 5.141], [2.046, 4.066, 7.331], [0.224, 2.107, 1.169], [1.319, 0.923, 7.614], [7.937, 4.216, 4.889], [2.162, 9.398, 3.294], [0.211, 5.4, 0.968], [3.86, 1.846, 7.296], [6.639, 3.189, 1.027], [1.681, 6.22, 3.201], [8.501, 3.153, 10.269], [2.478, 9.72, 0.753], [1.993, 3.523, 0.524], [7.105, 0.318, 6.736], [2.388, 10.658, 5.72], [4.336, 3.173, 1.938], [8.728, 9.281, 5.034], [8.418, 1.8, 4.715], [8.249, 8.675, 10.551], [0.256, 7.886, 4.406], [2.62, 1.315, 3.342], [3.333, 5.475, 0.94], [6.385, 8.342, 2.498], [10.427, 0.181, 5.583], [8.25, 6.442, 6.698], [4.801, 0.507, 5.076], [4.671, 7.181, 7.655], [8.817, 3.913, 1.928], [10.522, 10.427, 0.135], [4.615, 9.95, 7.524], [8.438, 1.487, 1.403], [3.562, 3.104, 4.796], [10.444, 8.169, 1.73], [5.933, 8.56, 9.638], [5.592, 6.555, 0.612], [4.437, 10.051, 2.752], [0.309, 8.494, 7.031], [7.632, 6.875, 3.951], [0.554, 8.455, 9.716], [3.204, 6.085, 6.004], [6.211, 10.525, 0.907], [9.016, 10.011, 7.85], [0.304, 2.957, 9.521], [8.026, 6.415, 1.146], [7.215, 10.408, 3.447], [0.717, 5.699, 5.542], [2.742, 9.718, 8.873], [7.339, 0.451, 9.238], [9.738, 6.861, 8.656], [6.419, 2.634, 3.54], [6.323, 2.705, 5.957], [1.514, 6.475, 8.025], [1.717, 3.674, 3.15], [3.586, 7.413, 10.065], [9.156, 4.534, 7.978], [1.906, 1.21, 10.26], [4.124, 3.35, 9.625]], "P": [[0.487, 6.386, 4.142], [8.076, 0.467, 7.902], [8.621, 5.95, 8.092], [7.318, 2.84, 4.808], [2.295, 2.631, 4.054], [8.165, 2.94, 0.967], [4.605, 5.998, 6.718], [1.086, 2.403, 10.702], [4.061, 6.808, 0.584]], "Si": [[6.098, 9.939, 2.357], [1.069, 0.871, 6.047], [1.84, 5.524, 6.744], [3.17, 9.199, 2.022], [5.792, 3.606, 2.38], [0.426, 7.61, 8.335]]}}, "structure_relaxed_by_dft": {"cubic_cell_side_angstrom": 10.763, "positions_angstrom": {"Al": [[1.608, 4.958, 1.849], [7.28, 8.6, 4.255], [3.725, 3.693, 0.425], [8.884, 0.166, 4.261], [7.107, 7.216, 10.421], [6.754, 6.591, 2.384], [3.05, 0.182, 7.586], [9.833, 9.462, 6.391], [9.994, 8.732, 0.17], [10.012, 0.711, 1.436], [3.546, 3.44, 8.053], [5.688, 10.143, 6.193], [6.93, 9.87, 10.25], [1.529, 10.16, 10.129], [3.33, 10.688, 4.195], [0.337, 9.044, 3.067], [9.509, 5.587, 1.803], [7.386, 5.83, 5.302], [9.46, 3.053, 8.852], [4.681, 2.123, 5.771], [4.31, 8.596, 8.746]], "O": [[7.483, 6.119, 9.082], [10.021, 5.736, 3.538], [8.865, 1.77, 7.815], [5.977, 8.733, 5.328], [5.699, 5.965, 5.676], [4.682, 4.664, 7.444], [10.129, 10.612, 2.98], [5.956, 5.123, 2.839], [3.757, 7.689, 1.829], [1.214, 2.259, 5.131], [2.064, 4.071, 7.327], [0.216, 2.104, 1.168], [1.324, 0.927, 7.62], [7.933, 4.218, 4.896], [2.153, 9.405, 3.302], [0.217, 5.418, 0.964], [3.863, 1.847, 7.298], [6.646, 3.202, 1.038], [1.687, 6.221, 3.194], [8.497, 3.136, 10.278], [2.473, 9.717, 0.759], [1.986, 3.519, 0.522], [7.09, 0.318, 6.749], [2.391, 10.673, 5.719], [4.334, 3.171, 1.94], [8.733, 9.295, 5.036], [8.409, 1.798, 4.725], [8.254, 8.683, 10.558], [0.255, 7.883, 4.402], [2.627, 1.314, 3.339], [3.336, 5.475, 0.928], [6.388, 8.347, 2.496], [10.432, 0.189, 5.586], [8.277, 6.439, 6.703], [4.804, 0.503, 5.079], [4.679, 7.196, 7.656], [8.832, 3.915, 1.916], [10.528, 10.438, 0.132], [4.609, 9.952, 7.522], [8.437, 1.491, 1.411], [3.574, 3.097, 4.792], [10.444, 8.187, 1.734], [5.932, 8.564, 9.651], [5.594, 6.562, 0.614], [4.434, 10.044, 2.761], [0.304, 8.507, 7.04], [7.641, 6.886, 3.954], [0.557, 8.463, 9.726], [3.229, 6.09, 6.002], [6.203, 10.531, 0.904], [9.012, 10.024, 7.844], [0.292, 2.945, 9.533], [8.034, 6.421, 1.151], [7.226, 10.413, 3.442], [0.736, 5.707, 5.533], [2.743, 9.725, 8.886], [7.339, 0.447, 9.244], [9.756, 6.859, 8.664], [6.422, 2.642, 3.545], [6.32, 2.706, 5.96], [1.527, 6.488, 8.017], [1.738, 3.677, 3.147], [3.59, 7.417, 10.073], [9.155, 4.538, 8.003], [1.902, 1.208, 10.278], [4.122, 3.325, 9.635]], "P": [[0.494, 6.388, 4.134], [8.069, 0.469, 7.907], [8.634, 5.957, 8.103], [7.318, 2.843, 4.814], [2.306, 2.631, 4.048], [8.167, 2.942, 0.968], [4.621, 6.008, 6.732], [1.079, 2.4, 10.712], [4.063, 6.809, 0.581]], "Si": [[6.097, 9.947, 2.357], [1.068, 0.88, 6.051], [1.857, 5.531, 6.738], [3.162, 9.195, 2.031], [5.787, 3.615, 2.387], [0.433, 7.618, 8.341]]}}, "run_times": ["melt and quench on the learned potential PET-MAD-S 1.6 (with VASP's single points, to correct its pressure), 6 runs (96 to 102 atoms): 4,772 to 9,755 s each on 4 vCPUs (AMD EPYC, Intel Xeon).", "r²SCAN+rVV10 relaxation in VASP, 6 runs (96 to 102 atoms): 311 to 478 s each on 16 vCPUs (AMD EPYC, Intel Xeon).", "r²SCAN response to a field in VASP, 4 runs (99 to 102 atoms): 821 to 1,892 s each on 16 vCPUs (AMD EPYC).", "r²SCAN+rVV10 force constants in VASP, 4 runs (99 to 102 atoms): 552 to 767 s each on 16 vCPUs (AMD EPYC).", "r²SCAN+rVV10 elastic constants in VASP, 6 runs (96 to 102 atoms): 549 to 1,217 s each on 16 vCPUs (AMD EPYC, Intel Xeon).", "HSE06 levels in VASP, 4 runs (99 to 102 atoms): 102 to 192 s each on 16 vCPUs (AMD EPYC, Intel Xeon).", "r²SCAN optical spectrum in VASP, 4 runs (99 to 102 atoms): 486 to 675 s each on 16 vCPUs (AMD EPYC).", "r²SCAN response to a field in VASP (again, by damped steps, as the Born charges had missed their sum rule) (102 atoms): 2,333 s on 16 vCPUs (AMD EPYC)."]}